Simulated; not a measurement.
{"formula": "La5Ni5Zn2", "space_group": "C2/m", "property": "orbital make-up of the electronic states", "method": {"name": "r²SCAN, with Löwdin's projections of the states", "program": "our DFT code", "known_error": "In our tests on 61 crystals, our DFT code and VASP agreed within 0.05 eV on a centre and 1 point on a share nine times in ten, but another choice of orbitals often changes a share by 10 to 60% of itself, and typically moves a centre by 0.1 eV, or by 0.3 for an early metal's d and 0.7 for a metal's p."}, "notes": ["Our DFT code projects the states on free atoms' orbitals, made orthogonal by Löwdin's method, and our own script averages over energy, so counts and shares are approximate.", "A shell's centre is the mean energy of the middle 80% of its filled states, over all its element's atoms, and its marks are the means around their 10% and 90% points. Its count includes its share of the bonds, so a formally empty shell has one too.", "In our tests against measurement (in arXiv:1505.05245 and arXiv:2007.11150), r²SCAN put the d states of Zn and Cd 1.6 to 3.2 eV too high.", "Energies are from the Fermi level, and states are counted down to −12 eV, or −17 for La 5d and Zn 3d. A shell may have gaps between its marks, so its centre is a mean and needn't be a level. Weight in a distant band can pull a mark far out, and the centre too.", "Densities of states are of both spins, and are converged to about 5%, except beside narrow peaks and in dips. Those at the Fermi level are averaged over about 0.1 eV, so beside a steep edge they take in its tail.", "The rest of the states lies in shells that aren't named, such as most elements' outer s, or in no orbital, as between the atoms. Most metals' empty p shells aren't projected on, so their neighbours' counts and shares take in part of that weight.", "The d shell of La is wide enough to take in part of the neighbours' states, so its weight in the filled states and at the Fermi level can be too high.", "The f shell of La is empty in the free atom, so its count is mixed in from other states, and its weight in the filled states and at the Fermi level depends much on the projection."], "structure": {"cell": {"a": 14.381, "b": 3.857, "c": 11.461, "beta": 124.78}, "sites": [["La", "2a", 0, 0, 0], ["La", "4i", 0.1009, 0, 0.4308], ["La", "4i", 0.1816, 0, 0.8259], ["Ni", "2d", 0, 0.5, 0.5], ["Ni", "4i", 0.2887, 0, 0.3367], ["Ni", "4i", 0.4429, 0, 0.13], ["Zn", "4i", 0.3458, 0, 0.7374]], "relaxed_in": "r²SCAN", "starting_structure": "a calculated one from the Alexandria database"}, "values": {"filled_shells": {"La 5d": {"electrons_per_atom": 2.5, "centre_eV": -2.01, "lower_mark_eV": -4.1, "upper_mark_eV": -0.3}, "La 4f": {"electrons_per_atom": 0.2, "centre_eV": -1.5, "lower_mark_eV": -2.8, "upper_mark_eV": -0.2}, "Ni 3d": {"electrons_per_atom": 8.9, "centre_eV": -1.83, "lower_mark_eV": -2.5, "upper_mark_eV": -1.2}, "Zn 3d": {"electrons_per_atom": 9.9, "centre_eV": -7.39, "lower_mark_eV": -7.4, "upper_mark_eV": -7.3}}, "states_at_the_fermi_level_per_eV_per_atom": 0.56, "mean_states_per_eV_per_atom_in_ranges_from_the_fermi_level": {"−1.5 to 0 eV": 0.93, "−0.3 to 0 eV": 0.68, "0 to 0.3 eV": 0.53, "0 to 1.5 eV": 0.9}, "shares_at_the_fermi_level_percent": {"La 5d": 50, "Ni 3d": 20, "La 4f": 6, "the rest": 24}, "states_at_the_fermi_level_per_eV_per_atom_of_its_element": {"La 5d": 0.67, "La 4f": 0.076, "Ni 3d": 0.27, "Zn 3d": 0.009}}, "ground_state": {"method": "r²SCAN", "program": "our DFT code", "energy_above_hull_meV_per_atom": 51, "magnetic_order": "none"}, "notes_on_the_results": {"notes": ["Within 1.5 eV of the Fermi level the density of states, per eV and atom and averaged over about 0.1 eV, is highest (2.85) at the lower end of that range. Within 1.5 eV of the Fermi level it is lowest (0.49) at +0.10 eV."]}, "run_times": {"this_property": ["Our DFT code, r²SCAN single point with density of states (12 atoms, 10×10×10 k-mesh, 18×18×18 k-mesh for the density of states): 5.0 min on 16 vCPUs (AMD EPYC)."]}}